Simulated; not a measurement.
{"formula": "BaRuO4F", "space_group": "P-1", "property": "surface energy and band edges", "of": {"face": "(0 1 0)", "termination": "O, with O at 0.91 Å beneath it as cut"}, "method": {"name": "r²SCAN on a slab, with HSE06 for the band edges that are marked so", "program": "dft", "known_error": "Magnets with a gap are untested, and on ten faces of other crystals ionisation energies were on average 0.8 eV too low in r²SCAN and 0.4 eV off in HSE06, and up to 1.7 and 1.1 too low."}, "notes": ["The slab was started in the crystal's magnetic order, and no other was tried at the face.", "The band edges given are the crystal's own.", "The surface stress is rough: in our test on one face of a metal, it went from 0.8 to 1.9 N/m with the mesh and the thickness.", "The moments are sizes, for each element's outermost atoms, however deep those lie. Each is within a sphere whose radius is about 0.4 of its atom's shortest bond, so a change in that bond at the face changes the value by that alone.", "The cut isn't flat, but goes round some atoms.", "The cut breaks 11.3 Ba–O (2.85 to 3.10 Å) bonds per nm², for the two new faces together.", "The slab's atoms weren't shaken in DFT, so any distortion that orders the orbitals at the face may have been missed. In our tests with a U on six faces whose ions have a choice of orbitals, shaking lowered two surface energies, by 12 and 23%.", "The slab is bare and stoichiometric. A learned potential (PET-OMat) chose its cut and starting positions, from which r²SCAN relaxed it, with its middle held. A reconstruction may have been missed.", "The remaining notes are on the crystal's structure and ground state.", "r²SCAN can choose the wrong magnetic order, or give one to a crystal that really has none."], "caution": "Some of these results are doubtful; see the notes after them.", "structure": {"cell": {"a": 4.775, "b": 7.146, "c": 7.77, "alpha": 67.47, "beta": 72.45, "gamma": 89.09}, "sites": [["Ba", "2i", 0.139, 0.3549, 0.2461], ["Ru", "2i", 0.3763, 0.1466, 0.7379], ["O", "2i", 0.1098, 0.944, 0.8408], ["O", "2i", 0.2248, 0.3514, 0.6], ["O", "2i", 0.3171, 0.9177, 0.4096], ["O", "2i", 0.4975, 0.7783, 0.1119], ["F", "2i", 0.3026, 0.5779, 0.8749]], "relaxed_in": "r²SCAN", "starting_structure": "a calculated one from the Alexandria database", "slab": {"atoms": 84, "thickness_A": 19.7, "surface_cell": {"a": 4.78, "b": 14.82, "gamma": 90.3}}}, "values": {"surface_energy_J_per_m2": 0.18, "ionisation_energy_eV": 6.13, "electron_affinity_eV": 5.82, "ionisation_energy_hse06_eV": 8.06, "electron_affinity_hse06_eV": 6.39, "work_function_eV": 5.93, "gap_at_face_eV": 0.0, "tensile_surface_stress_averaged_over_directions_N_per_m": 0.0, "outer_atoms_move_out_from_slab_middle_A": {"O": 0.03}, "moment_within_spheres_of_topmost_atoms_μB": {"Ru": 0.31}, "their_moment_within_spheres_in_the_crystal_μB": {"Ru": 0.36}}, "ground_state": {"method": "r²SCAN", "program": "dft", "energy_above_hull_meV_per_atom": 71, "magnetic_order": "antiferromagnetic", "kind_of_order_is_decided_in_this_method": false}, "notes_on_the_results": {"notes": ["The slab has next to no gap. That may be because its faces have states of their own, but also because its d or f electrons have filled other orbitals than in the crystal, so all its values are doubtful.", "HSE06 was run on a mesh that is coarse for a slab with no gap, so its band edges are less sure.", "HSE06 changes the step in potential across the face by 0.9 eV, far more than usual, so its band edges are less sure.", "The surface stress isn't converged with thickness: a thinner slab gives -0.2 N/m.", "The remaining notes are on the crystal's structure and ground state.", "The crystal's relaxation began in space group C2/m with 14 atoms in the primitive cell, and didn't keep that symmetry.", "The magnetic order is undecided, since the lowest states are too close to rank with confidence.", "The pattern of the opposed spins is in doubt, since the order that was lowest in rougher runs seems to lack a change of structure by which the ground state gained. The gap depends on the order: in r²SCAN and on the same k-points, another state, with a net moment of 1.0 μB per formula unit, has a gap that is 0.06 eV narrower.", "Without a U, the gap in r²SCAN of a compound with moments on an open d shell can be several times too narrow.", "The ground state leaves out spin–orbit coupling, which is strong on Ru, and can change or remove the moments, and with them the order and any gap."]}, "run_times": {"this_property": ["The learned potential PET-OMat, first guess at the structure, which DFT may not use (28 atoms): 16 s on 4 vCPUs (Intel Xeon).", "The learned potential PET-OMat, screening and relaxations of candidate slabs, 4 runs: from 82 s (at most 96 atoms, 1 face) to 13 min (at most 96 atoms, 12 faces) on 16 vCPUs, summing to 22 min.", "r²SCAN relaxation in a fixed cell, 11 runs (spin-polarised, cell with vacuum): from 52 s (28 atoms, 20 k-points, 8 steps) to 14 min (84 atoms, 24 k-points, 5 steps) on 16 vCPUs, summing to 49 min.", "r²SCAN single point, 16 runs (spin-polarised): from 21 s (28 atoms, 12 k-points, cell with vacuum) to 11 min (84 atoms, 48 k-points, cell with vacuum) on 16 vCPUs, summing to 58 min.", "r²SCAN single point with band energies, 5 runs (spin-polarised): from 11 s (14 atoms, 96 k-points, bands at 1 k-point) to 18 min (84 atoms, 48 k-points, bands at 22 k-points, cell with vacuum) on 16 vCPUs, summing to 49 min.", "r²SCAN single point with band energies (14 atoms, 45 k-points, bands at 1 k-point, spin-polarised): 24 s on 4 vCPUs (AMD EPYC).", "HSE06 single point with band energies (14 atoms, 45 k-points, bands at 4 k-points, spin-polarised): 44 s on 16 vCPUs (AMD EPYC).", "HSE06 single point, 4 runs (spin-polarised, cell with vacuum): from 3.5 min (28 atoms, 12 k-points) to 17 min (56 atoms, 10 k-points) on 16 vCPUs, summing to 31 min.", "Together these used 56 vCPU-hours.", "These runs were for 4 cuts of its faces together."]}}